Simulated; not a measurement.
{"what": "the F 1s, Si 2p and O 1s XPS lines at a defect", "defect": "a dangling bond on Si, backed by three Si (a centre of the Pb family)", "passivant": "F", "place": "0.8 Å into the Si₀.₇₅Ge₀.₂₅ from interface 2, strained Si₀.₇₅Ge₀.₂₅(110) under SiO₂", "stack": "SiO₂ on strained Si₀.₇₅Ge₀.₂₅(110)", "series": ["XPS lines: one dangling bond's passivants (at H124, a dangling bond on Si, backed by three Si (a centre of the Pb family)) in a stack of SiO₂ on strained Si₀.₇₅Ge₀.₂₅(110), by the passivant", "XPS lines: F on the dangling bonds in a stack of SiO₂ on strained Si₀.₇₅Ge₀.₂₅(110)", "XPS lines: F, at the dangling bond that H124 leaves in a stack of SiO₂ on Si(110), and in stacks of the same bonding, by the channel's share of Ge"], "model": "The clean cell has 231 atoms and is 10.9 × 11.5 Å in the plane. It repeats 19 Å of Si₀.₇₅Ge₀.₂₅ and 12 Å of amorphous SiO₂, with no vacuum. In the plane the Si₀.₇₅Ge₀.₂₅ has r²SCAN's lattice constant of Si (a = 5.444 Å). The alloy has its share of Ge in each plane, at random, but its atoms that bond to the film's anions are all Si, and so are those that bear H. Its band edges are those of a 16-atom cell, which in r²SCAN lay within 0.06 eV (about 10% of the gap) of the mean of six random 64-atom ones. The film is one small, fully bonded network of about 2.3 g/cm³, which stands in for the glass. The channel's atoms with one, two and three bonds to O number 10, 1 and 0 at interface 1, and 10, 0 and 0 at interface 2. The cell has the bonds of a model of SiO₂ on Si(110). That is one of 48 networks that were annealed by switching bonds under a model of springs, with six H atoms on chosen sorts of site. The learned potential PET-MAD relaxed the lowest, and r²SCAN chose among eight for a low energy, a clean gap, a small field in the channel and a usual density. The cell was aged until 47 anneals and pushes with PET-MAD proposed nothing that r²SCAN put 0.01 eV lower. r²SCAN then relaxed its atoms and its period. A real interface has many local structures, and this is only one.", "method": "XPS binding energies by ΔSCF in VASP 6.6.1, with plane waves to 420 eV and PAW potentials, in the screened hybrid HSE06, the meta-GGA r²SCAN and the GGA PBEsol, each self-consistent. A binding energy is the total energy with one core electron taken from one atom, less the ground state's, with the atoms held. The valence electrons relax about the hole. The hole is spherical and has no spin, and the other core electrons are frozen, so there are no multiplets, spin–orbit splittings, satellites or widths. The structures were relaxed beforehand in our DFT code's HSE06. The runs have the one k-point (¼, ¼, ¼). The electron leaves the cell, and the hole's periodic images are removed by this study's own solution of Komsa and Pasquarello's model, with the layers' calculated optical permittivities. That leaves a lone hole at its nearest interface, with the thick layer on each side going on for ever, and with any layer of under 8.5 Å between them as it is. No layer has free carriers. The defect has the lowest form that a search found near its site, from starts that were built by rule or proposed by learned potentials. It's named as it was built, and its bonds show what it became. Only a few of the added and near atoms have a hole. Most near ones were picked for a bond to an added atom or for the largest change of their potential in our DFT code, so they aren't typical. Each charge has the spin that a search for lower electronic states found in our DFT code, and keeps it with the hole. Of the charges that stayed at the defect, those given are up to three that HSE06 has lowest as the Fermi level crosses the gap of Si₀.₇₅Ge₀.₂₅, with the one at its top, and the neutral one of a bare O vacancy. None under −4 was tried, and those over +4 only for some impurities and added protons. The defect's own images are removed by that model too, with static permittivities, and its cell is lined up with the clean stack at the far atoms. The PAW files are F, Ge_d_GW, H, O and Si_GW. VASP's warning from BRMIX comes once, as a charged cell's run starts from neutral atoms' densities, and is harmless there. Where mixing didn't settle, a run went on by direct minimisation, and any error from FEXCP is that first try's.", "known_errors": "Against measurements, this study's HSE06 values (r²SCAN's at metals) were off on average by 0.32 eV (28.4%) in 55 shifts of atoms at interfaces or defects (with the right sign in 50 of the 51 of 0.3 eV or more), 0.33 eV (12.1%) in 16 shifts between layers (with the right sign in 16 of the 16 of 0.3 eV or more) and 0.42 eV (42% of a typical shift of 1 eV) in 38 lines counted from another element's or from a metal's Fermi level. Our marks are 25% with nine right signs in ten for each of the first two groups, and 0.5 eV for the third. By those, the first misses. Without GeO₂'s values, whose miss led us to change Ge's PAW file, the first group was 0.29 eV (26.6%) off, and the first misses. 49 more measured values have no calculated one. A measured peak's assignment to a bonding is itself often inferred, and some were measured on another shell, as Ga's and Ge's 3d. Of the shifts in the first two groups, Si's 36 were 0.20 eV (10.8%) off; O's 12 were 0.50 eV (32.1%) off. As a test of the frozen core, HSE06's shifts between gas molecules were set against all-electron ΔSCF in PySCF: F 1s was, on average over 9 shifts, 0.05 eV (3%) off, mostly too large; Si 2p was, on average over 5 shifts, 0.26 eV (12%) too large; O 1s was, on average over 15 shifts, 0.02 eV (1%) off. In r²SCAN, a cell of twice the area moved six shifts in three clean stacks by up to 0.04 eV (4% of a shift of 1 eV), and a 4 × 4 mesh of k-points by up to 0.01. A shift between two layers includes this model's interface dipole. Its error can only be judged from the band offsets, which have the functional's own error too. Over this study's defects the size checks average 0.02, 0.03 and 0.07 eV at charges 0, ±1 and ±2 (about 9, 3 and 6% of the initial-state changes), though far-reaching forms have none. At ±3 and ±4, where few have one, the correction for the defect's images averages 0.4 eV (25%). No higher charge has one, so those are the least sure. ", "conventions": "A shift is positive where the binding energy is higher, and counts from a layer's mean line in the clean stack: Si 2p from that of the Si₀.₇₅Ge₀.₂₅ and O 1s from that of the amorphous SiO₂. A mean line is that of the layer's regular inner atoms, with their mean initial state and the mean screening of up to three of them. A shift's initial-state part is that of the core's Kohn–Sham level in the ground state, and its final-state part is the rest, which comes from how the hole is screened. Each binding energy is calculated as a difference from the same line in a gas, and put on an absolute scale by the measured F 1s at 694.23 eV in HF (as given in Huang, J. Chem. Theory Comput., 20, 7990, 2024), Si 2p at 107.3 eV in SiH₄ (as given in Ozaki, arXiv:1607.05544, 2016) and O 1s at 539.9 eV in H₂O (as given in Huang, J. Chem. Theory Comput., 20, 7990, 2024). A shift uses no measured value. The valence edge of Si₀.₇₅Ge₀.₂₅ is its bulk's, at the layer's middle in the clean stack, in each functional's own bands, and a crystal's includes spin–orbit coupling. Its distance from this cell's last filled level is our DFT code's, with r²SCAN's for PBEsol. A measurement from the Fermi level is higher by that level's height over the edge. An IAO charge is an atom's charge in our DFT code's intrinsic atomic orbitals, in HSE06, without the hole. Atoms keep their numbers in the clean stack. A depth counts from the plane that divides two layers, which an interface's own atoms can lie on either side of. Both interfaces are strained Si₀.₇₅Ge₀.₂₅(110) under SiO₂. Added atoms follow the last. A change is an atom's binding energy with the defect, less its own in the clean stack. Places in Å count from the defect's centre, with z across the layers.", "mean_lines_of_the_clean_stack": [{"line": "Si 2p", "layer": "Si₀.₇₅Ge₀.₂₅", "inner_atoms": 54, "of_which_a_hole_counts_in_the_mean": 1, "shift_eV": "the zero", "Si 2p binding energy from the valence edge of Si₀.₇₅Ge₀.₂₅, eV": {"HSE06": 99.41, "r²SCAN": 99.53, "PBEsol": 99.83}, "standard_deviation_of_their_initial_state_shifts_in_PBEsol_eV": 0.06, "slope_of_the_layer's_initial_state_shifts_along_z_in_PBEsol_eV_per_nm": 0.01, "part of the line that is screening by the other layers, in the continuum model, eV": 0.02}, {"line": "Si 2p", "layer": "amorphous SiO₂", "inner_atoms": 17, "of_which_a_hole_counts_in_the_mean": 3, "shift_eV": {"HSE06": 3.91, "r²SCAN": 4.02, "PBEsol": 3.64}, "Si 2p binding energy from the valence edge of Si₀.₇₅Ge₀.₂₅, eV": {"HSE06": 103.31, "r²SCAN": 103.55, "PBEsol": 103.47}, "standard_deviation_of_their_initial_state_shifts_in_PBEsol_eV": 0.13, "slope_of_the_layer's_initial_state_shifts_along_z_in_PBEsol_eV_per_nm": 0.03, "part of the line that is screening by the other layers, in the continuum model, eV": -0.26}, {"line": "O 1s", "layer": "amorphous SiO₂", "inner_atoms": 34, "of_which_a_hole_counts_in_the_mean": 3, "shift_eV": "the zero", "O 1s binding energy from the valence edge of Si₀.₇₅Ge₀.₂₅, eV": {"HSE06": 532.33, "r²SCAN": 532.63, "PBEsol": 532.78}, "standard_deviation_of_their_initial_state_shifts_in_PBEsol_eV": 0.12, "slope_of_the_layer's_initial_state_shifts_along_z_in_PBEsol_eV_per_nm": 0.03, "part of the line that is screening by the other layers, in the continuum model, eV": -0.22}], "the_same_atoms_in_the_clean_stack": [{"atom": "Si8", "place": "0.7 Å into the Si₀.₇₅Ge₀.₂₅ from interface 2", "bonds_angstrom": {"H124": 1.48, "Si4": 2.34, "Si9": 2.349, "Si19": 2.35}, "iao_charge": 0.01, "Si 2p shift, eV": {"HSE06": -0.18, "r²SCAN": -0.17, "PBEsol": -0.2}, "parts_of_PBEsol's_shift_eV": {"initial_state": -0.54, "final_state": 0.34}}, {"atom": "O169", "place": "2.4 Å into the amorphous SiO₂ from interface 2", "bonds_angstrom": {"Si147": 1.622, "Si144": 1.623}, "bond_angles_degrees": [131], "iao_charge": -0.92, "O 1s shift, eV": {"HSE06": -0.29, "r²SCAN": -0.3, "PBEsol": -0.29}, "parts_of_PBEsol's_shift_eV": {"initial_state": 0.0, "final_state": -0.29}}], "with_the_defect": [{"charge": "0", "net_spin_moment_mu_B": 0, "Fermi levels at which our DFT code's HSE06 has it lowest of the charges that stayed at the defect, in eV over the valence edge of Si₀.₇₅Ge₀.₂₅ where that layer comes nearest, in a gap of 0.9 eV": [0.0, 0.9], "place": "0.1 Å into the Si₀.₇₅Ge₀.₂₅ from interface 2", "new_bonds_angstrom": {"Si8–F232": 1.6}, "atoms_with_a_hole": [{"atom": "F232", "which": "added", "place": "0.5 Å into the amorphous SiO₂ from interface 2", "bonds_angstrom": {"Si8": 1.603}, "iao_charge": -0.53, "F 1s binding energy from the valence edge of Si₀.₇₅Ge₀.₂₅, eV": {"HSE06": 684.72, "r²SCAN": 685.07, "PBEsol": 685.16}}, {"atom": "Si8", "which": "bonded to the added F", "place": "0.8 Å into the Si₀.₇₅Ge₀.₂₅ from interface 2", "bonds_angstrom": {"F232": 1.603, "Si4": 2.337, "Si9": 2.35, "Si19": 2.357}, "iao_charge": 0.54, "Si 2p shift, eV": {"HSE06": 0.85, "r²SCAN": 0.84, "PBEsol": 0.72}, "parts_of_PBEsol's_shift_eV": {"initial_state": 0.28, "final_state": 0.44}, "change_eV": {"HSE06": 1.03, "r²SCAN": 1.01, "PBEsol": 0.92}, "parts_of_PBEsol's_change_eV": {"initial_state": 0.82, "final_state": 0.1}}, {"atom": "O169", "which": "3.3 Å from the defect's centre", "place": "2.4 Å into the amorphous SiO₂ from interface 2", "bonds_angstrom": {"Si144": 1.619, "Si147": 1.619}, "bond_angles_degrees": [132], "iao_charge": -0.91, "O 1s shift, eV": {"HSE06": -0.37, "r²SCAN": -0.37, "PBEsol": -0.36}, "parts_of_PBEsol's_shift_eV": {"initial_state": -0.11, "final_state": -0.25}, "change_eV": {"HSE06": -0.08, "r²SCAN": -0.07, "PBEsol": -0.07}, "parts_of_PBEsol's_change_eV": {"initial_state": -0.11, "final_state": 0.04}}], "near_atoms_angstrom": {"Si8": [-0.49, -0.04, 0.63], "F232": [0.49, 0.03, -0.63], "Si4": [-1.69, 1.97, 0.53], "Si9": [-1.71, -2.04, 0.53], "Si19": [0.83, -0.02, 2.59], "O192": [-1.93, -0.16, -2.23], "O200": [2.51, -1.81, -0.55], "O219": [2.56, 1.75, -0.62], "O216": [-2.37, 2.11, -0.97], "O169": [0.83, -1.96, -2.58], "O184": [-2.57, -2.26, -0.86], "O196": [0.76, 2.31, -2.58], "Si144": [1.74, -2.82, -1.55], "Si135": [1.79, 2.88, -1.48], "Si152": [-2.48, 1.36, -2.4], "O173": [0.95, 3.82, -0.46], "Si6": [3.49, 1.86, 0.74], "Si13": [-3.17, 1.93, 2.41], "Ge17": [-3.14, -1.97, 2.46]}, "PBEsol's initial-state changes of the near atoms' lines, with no hole, eV": {"Si8 2p": 0.82, "Si4 2p": -0.05, "Si9 2p": -0.01, "Si19 2p": -0.02, "O192 1s": -0.04, "O200 1s": -0.07, "O219 1s": -0.11, "O216 1s": 0.0, "O169 1s": -0.11, "O184 1s": 0.01, "O196 1s": -0.09, "Si144 2p": -0.05, "Si135 2p": -0.05, "Si152 2p": -0.02, "O173 1s": -0.01, "Si6 2p": -0.05, "Si13 2p": 0.01, "Ge17 2p": 0.03}}], "agreement_of_the_functionals_on_the_changes": {"margin": 0.1, "all methods": {"on_each_atom's_sign": {"agree": 1, "disagree": 0, "too_close_to_tell": 1}, "on_each_pair's_order": {"agree": 1, "disagree": 0}}, "r²SCAN against HSE06": {"on_each_atom's_sign": {"agree": 1, "disagree": 0, "too_close_to_tell": 1}, "on_each_pair's_order": {"agree": 1, "disagree": 0}, "mean_difference": -0.005, "mean_absolute_difference_as_percent_of_the_mean_size": 2.7, "mean_absolute_difference_in_changes_between_atoms_as_percent_of_their_mean_size": 2.7}, "PBEsol against HSE06": {"on_each_atom's_sign": {"agree": 1, "disagree": 0, "too_close_to_tell": 1}, "on_each_pair's_order": {"agree": 1, "disagree": 0}, "mean_difference": -0.05, "mean_absolute_difference_as_percent_of_the_mean_size": 10.8, "mean_absolute_difference_in_changes_between_atoms_as_percent_of_their_mean_size": 10.8}}, "median minutes for one hole on 32 CPUs, with each functional starting from the last one's orbitals": {"PBEsol": 4.0, "r²SCAN": 4.8, "HSE06": 23.2}, "run_times": ["single points of the ground state in VASP, in PBEsol, then r²SCAN, then HSE06, 2 runs (231 atoms): 2,052 to 2,427 s each on 32 vCPUs (AMD EPYC, Intel Xeon).", "single points with a core hole in VASP, in PBEsol, then r²SCAN, then HSE06, 12 runs (231 atoms): 1,481 to 2,797 s each on 32 vCPUs (AMD EPYC, Intel Xeon)."]}